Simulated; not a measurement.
{"step": "Mo((CH3)3CN)(N(CH3)2)2* → Mo(N(CH3)2)2* + (CH3)3CN*", "face": "Mo(111)", "about": "Part of a network of reactions for the thermal atomic layer deposition of Mo on itself. The slab was cut from the crystal at rev-vdW-DF2's lattice (a = 3.149 Å), and is 9.7 Å thick, with its lowest 50% of atoms held. In rev-vdW-DF2 its surface energy is 8% above that of the lowest face that was tried, (110). In rev-vdW-DF2's tests of this slab with Cl, CO and an adatom, a finer k-mesh than the energies' moved an energy of adsorption by up to 0.03 eV (1.5%), a wider cell (where the site was the same) by 0.010 eV (0.6%), and more held layers by 0.06 eV (3.7%), where the percentages are of those energies' mean size.", "method": "Plane-wave PAW DFT in our DFT code. rev-vdW-DF2 made the structures and vibrations, from starts that learned potentials proposed, and r²SCAN+rVV10, optB88-vdW and RPBE are single points on those structures. optB88-vdW is close kin to rev-vdW-DF2, so their agreement shows little, and RPBE has no dispersion, so it binds large fragments too weakly. A star marks what is adsorbed. Each fragment is alone in its cell on a clean face, where a film that grows is crowded and rough. Energies are electronic, with no zero-point energy unless they say so. The slab is Mo108, with its lowest 54 atoms held, in a cell of 1.55 nm² by 27.5 Å, with a dipole correction. Its k-mesh is 2×2 shifted for structures and 2×2 shifted for energies, which are extrapolated from a Gaussian smearing of 0.2 eV. Each energy had a search for lower electronic states. rev-vdW-DF2's also tested for a magnet, and the other methods have spin only where it found one. Wavenumbers are with the slab held still, so by the reduced mass the stretch of a bond to one of its atoms is too low, by up to about half where that atom is much the lighter. Reactants and products are each at their lowest found, and apart, from runs that aren't among those timed here. Atoms count as bonded within 1.22 times the sum of their covalent radii plus 0.1 Å, and hollows of different stacking aren't told apart.", "search": "The learned potential PET-MAD began 18 scans and 40 guesses with the bonds half made, and refined the lowest, which it also tried at 24 other places. Another learned potential climbed from 32 copies of the lowest tops. DFT tried 3 of the lowest paths, and a lower one may exist. Moves between sites and conformers are taken to be faster than the step. One calculator jumped between all these structures, which is the likely cause of any warning on its trajectory's energy.", "known_errors": ["Against 15 barriers of small molecules on Ru, Rh, Ir and NiAl, derived from measurements (three are those of functionals that match molecular beams, one of them RPBE), the mean absolute error was 0.41 eV (46% of the mean size) in rev-vdW-DF2, 0.50 (55%) in r²SCAN+rVV10, 0.35 (39%) in optB88-vdW and 0.16 (18%) in RPBE. On average rev-vdW-DF2 put the 7 from the gas 0.56 eV (77%) too low, the 5 splittings on the surface 0.29 eV (31%) too low and the 3 recombinations 0.28 eV (22%) too high. In rev-vdW-DF2, 29 differences between them of over 0.2 eV (0.87 on average) were 58% off, and 86% had the right sign. So rev-vdW-DF2 missed our pass mark (0.2 eV and 25%, with differences under 50% off and 85% right in sign). RPBE met it. Trends between faces are barely tested. No measured case had a halogen, a precursor or a large ligand, or was on Mo or a silicide.", "In all 26 whole reactions that were checked against tabulated enthalpies (of metal halides, carbonyls and RuO₄), all four methods put the way from the gaseous precursor to the film too far uphill, by a mean 1.6 to 1.9 eV a molecule (47% to 57% of the mean size). Their spread doesn't show this error, and how it's shared among the steps is unknown.", "A random 162 steps were searched again on PET-MAD alone, about three times as hard and from another seed. In rev-vdW-DF2 its top was over 0.1 eV lower (about 14% of a typical barrier) in 24, and that much higher in 11. Only 10 of the lower ones were converged saddles that lead to the products, and those were at most 0.5 eV lower.", "As a test of the program alone, VASP made r²SCAN+rVV10 single points on the same structures for 1099 steps of smaller fragments without spin. Its barriers differed from our DFT code's by a mean 0.004 eV (0.6% of their mean size), and by at most 0.03."], "outcome": "The top is a saddle that was converged on DFT's forces, with a negative curvature along its mode. DFT relaxations from its two sides gave the structures before and after it. Those could stop at 0.05 eV/Å, so either may be a shelf and no true minimum.", "top_above_the_reactants_eV": {"rev-vdW-DF2": 0.37, "r²SCAN+rVV10": 0.38, "optB88-vdW": 0.34, "RPBE": 0.16, "range": "0.22 eV, 70% of their mean size (0.04 eV without RPBE)"}, "reaction_energy_eV": {"rev-vdW-DF2": -0.29, "r²SCAN+rVV10": -0.4, "optB88-vdW": -0.18, "RPBE": -0.05, "range": "0.35 eV, 152% of their mean size (0.22 eV without RPBE)", "signs": "agree"}, "rates": {"about": "By transition-state theory, at kT/h over the highest in free energy of the top and the two sides, with no tunnelling, diffusion or count of equivalent paths. Where two fragments meet, a constant is per site, and is to be multiplied by both coverages. The adsorbate's atoms vibrate harmonically on a rigid slab, with imaginary modes and those under 50 cm⁻¹ raised to that, which understates the entropy of what is loosely bound.", "°C": [200, 300, 400], "forward": {"rev-vdW-DF2_zero_point_change_to_the_top_eV": -0.02, "rev-vdW-DF2_prefactor_over_the_top_at_300_°C_per_s": "6.1e+12", "log10_rate_constant_per_s": {"rev-vdW-DF2": [9.0, 9.7, 10.2], "r²SCAN+rVV10": [8.8, 9.6, 10.1], "optB88-vdW": [9.3, 9.9, 10.4], "RPBE": [11.2, 11.5, 11.7], "range": [2.4, 1.9, 1.6], "range_without_RPBE": [0.5, 0.3, 0.3]}}, "backward": {"rev-vdW-DF2_zero_point_change_to_the_top_eV": 0.05, "rev-vdW-DF2_prefactor_over_the_top_at_300_°C_per_s": "4.3e+12", "log10_rate_constant_per_s": {"rev-vdW-DF2": [5.1, 6.4, 7.4], "r²SCAN+rVV10": [3.7, 5.3, 6.4], "optB88-vdW": [6.6, 7.7, 8.4], "RPBE": [9.8, 10.3, 10.7], "range": [6.1, 5.0, 4.3], "range_without_RPBE": [2.9, 2.4, 2.0]}}}, "in_rev-vdW-DF2": {"apart": {"Mo((CH3)3CN)(N(CH3)2)2*": "Mo to 7 Mo; N to 1 Mo (×3)", "Mo(N(CH3)2)2*": "Mo to 7 Mo; N to 1 Mo (×2)", "(CH3)3CN*": "N to 4 Mo"}, "along_the_path": {"before": {"eV_against_the_top_on_the_structures_mesh": -0.35, "parting_Mo1–N15_Å": 2.0, "bonded": "Mo to 7 Mo; N to 1 Mo (×3)"}, "top": {"eV_against_the_top_on_the_structures_mesh": 0.0, "parting_Mo1–N15_Å": 2.69, "bonded": "Mo to 7 Mo; N to 1 Mo (×3)"}, "after": {"eV_against_the_top_on_the_structures_mesh": -0.91, "parting_Mo1–N15_Å": 4.27, "bonded": "Mo to 7 Mo; N to 2 Mo; N to 1 Mo (×2)"}}, "at_the_top": {"bonds_to_the_slab_Å": {"Mo1–Mo(s)": [2.56, 2.59, 2.7, 2.7, 3.1, 3.11, 3.11], "N15–Mo(s)": [1.81], "N20–Mo(s)": [2.14], "N29–Mo(s)": [2.14]}, "own_bonds_Å": {"C2–C6": 1.54, "C6–C7": 1.54, "C6–C11": 1.54, "C6–N15": 1.45, "Mo1–N20": 2.21, "C16–N20": 1.48, "N20–C21": 1.48, "Mo1–N29": 2.21, "C25–N29": 1.47, "N29–C30": 1.48}, "bader_charge_e": -1.02, "bader_charges_e": {"Mo1": 0.72, "C2": 0.03, "C6": 0.39, "C7": 0.02, "C11": 0.03, "N15": -1.09, "C16": 0.3, "N20": -1.1, "C21": 0.3, "C25": 0.3, "N29": -1.1, "C30": 0.3}, "work_function_eV": {"clean": 4.27, "with_it": 3.71}, "d_band_centre_of_the_bonded_atoms_when_clean_eV": -0.17, "largest_move_of_a_slab_atom_Å": 0.34, "wavenumbers_cm-1": "85i 43 57 64 70 81 107 125 143 153 163 176 179 190 196 209 224 235 241 249 253 271 275 284 294 300 343 357 390 401 454 479 485 492 539 781 887 891 894 895 928 1004 1004 1006 1007 1050 1057 1060 1095 1097 1112 1115 1165 1177 1189 1191 1194 1329 1332 1360 1372 1375 1394 1397 1404 1410 1414 1418 1418 1421 1425 1429 1434 1436 1443 1445 1446 1458 2874 2877 2879 2881 2922 2922 2926 2928 2929 2933 2956 2984 2985 2991 2996 3000 3006 3007 3016 3025 3052", "structure_Å": "Mo1 0.00 0.00 1.04; C2 2.54 3.12 3.62; H3 2.97 3.43 4.58; H4 3.11 3.60 2.80; H5 1.50 3.48 3.57; C6 2.60 1.59 3.47; C7 4.07 1.12 3.57; H8 4.14 0.04 3.41; H9 4.67 1.62 2.79; H10 4.48 1.37 4.56; C11 1.79 0.92 4.59; H12 0.71 1.11 4.46; H13 2.10 1.31 5.57; H14 1.94 -0.17 4.59; N15 2.12 1.24 2.14; C16 -0.92 -2.46 3.00; H17 -1.89 -2.36 2.49; H18 -0.74 -3.54 3.19; H19 -0.98 -1.95 3.98; N20 0.16 -1.89 2.18; C21 1.45 -2.22 2.83; H22 1.67 -3.30 2.74; H23 2.27 -1.65 2.36; H24 1.41 -1.97 3.91; C25 -2.58 0.42 3.02; H26 -2.97 -0.47 2.51; H27 -3.42 1.11 3.22; H28 -2.15 0.12 3.99; N29 -1.55 1.08 2.19; C30 -1.19 2.36 2.84; H31 -0.33 2.81 2.32; H32 -2.04 3.07 2.81; H33 -0.92 2.19 3.89; Mo(s) -0.03 -0.02 -1.55; Mo(s) -2.24 -1.29 -0.68; Mo(s) 2.21 -1.31 -0.71; Mo(s) -0.03 2.57 -0.71; Mo(s) -0.03 -2.55 0.16; Mo(s) -2.22 1.25 0.16; Mo(s) 2.13 1.23 0.33"}}, "notes": ["Whatever has over nine atoms other than H is in a wider cell than the rest. Each energy is taken against its own cell's clean slab."], "notes_on_the_results": {"doubts": ["The minimum just after the top lies 0.25 eV below the products apart, so the way back from there is that much higher."]}, "run_times": ["a search for a fragment's poses with the learned potential PET-MAD (141 atoms): 1,473 s on 16 vCPUs (Intel Xeon).", "a search for a step's saddles with the learned potential PET-MAD (141 atoms): 769 s on 16 vCPUs (Intel Xeon).", "rev-vdW-DF2 search for a saddle and its ends in our DFT code, with the learned potential PET-MAD choosing the steps, 2 runs (141 atoms): 1,611 to 2,356 s each on 16 vCPUs (AMD EPYC).", "rev-vdW-DF2 relaxation of a slab in our DFT code (108 atoms): 110 s on 16 vCPUs (AMD EPYC).", "rev-vdW-DF2 single point on a slab in our DFT code, with a search for lower electronic states, 3 runs (108 to 141 atoms): 54 to 1,623 s each on 16 vCPUs (AMD EPYC, Intel Xeon).", "r²SCAN+rVV10 single point on a slab in our DFT code, with a search for lower electronic states, 2 runs (108 to 141 atoms): 330 to 341 s each on 16 vCPUs (AMD EPYC, Intel Xeon).", "optB88-vdW single point on a slab in our DFT code, with a search for lower electronic states, 2 runs (108 to 141 atoms): 64 to 117 s each on 16 vCPUs (AMD EPYC).", "RPBE single point on a slab in our DFT code, with a search for lower electronic states, 2 runs (108 to 141 atoms): 70 to 81 s each on 16 vCPUs (AMD EPYC, Intel Xeon).", "searches for saddles and their ends with a learned potential, and not DFT (141 atoms): 35 s on one shared H100.", "rev-vdW-DF2 force constants of an adsorbate by finite differences in our DFT code, 6 runs (141 atoms): 1,272 to 5,019 s each on 16 vCPUs (AMD EPYC, Intel Xeon)."]}